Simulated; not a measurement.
{"formula": "La3IrIn2", "space_group": "Cmmm", "property": "Bader charges", "method": {"name": "r²SCAN, with Bader's analysis of the density", "program": "our DFT code", "known_error": "In our tests on over 100 crystals, our DFT code's and VASP's mean charges of an element differed by 0.01 e in the median, and by about 0.3 e at most, in perchlorates, where our DFT code's match a calculation with all the electrons."}, "notes": ["Sites are numbered by element in the order of the structure's list, and are given only where an element's atoms differ by 0.05 e or more.", "A Bader charge is not an oxidation state: in a salt it's usually smaller, and in an alloy it also counts how the atoms share the space.", "Our own script averages the atoms' charges, and gives any maximum of the density on a bond between two like atoms of a non-metal or metalloid to those atoms.", "Electrons between the atoms, as in an electride, count as an atom's unless the density has a maximum there.", "The values leave out spin–orbit coupling."], "structure": {"cell": {"a": 5.402, "b": 17.233, "c": 3.963}, "sites": [["La", "2a", 0, 0, 0], ["La", "4j", 0, 0.3704, 0.5], ["Ir", "2b", 0.5, 0, 0], ["In", "4i", 0, 0.1987, 0]], "relaxed_in": "r²SCAN", "starting_structure": "a calculated one from the Alexandria database"}, "values": {"mean_charges_e": {"La": 1.29, "Ir": -1.93, "In": -0.96}, "charges_of_unlike_sites_e": {"La1": 1.1, "La2": 1.38}, "mean_basin_volumes_Å3": {"La": 26.1, "Ir": 31.7, "In": 37.2}}, "ground_state": {"method": "r²SCAN", "program": "our DFT code", "energy_above_hull_meV_per_atom": 97, "magnetic_order": "none"}, "run_times": {"this_property": ["Our DFT code, r²SCAN single point with Bader charges (6 atoms, 486 k-points): 33 s on 4 vCPUs (AMD EPYC)."]}}